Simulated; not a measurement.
{"formula": "CaCuScTeSe2", "space_group": "Cmcm", "property": "spin–orbit splittings at the band edges", "method": {"name": "r²SCAN with spin–orbit coupling", "program": "dft", "known_error": "In our tests on 11 semiconductors with no atom heavier than tellurium, r²SCAN's split-off energies were typically 5% under the measured ones (in Carrier and Wei, arXiv:cond-mat/0403409), while its gaps are usually too narrow, and its spin splittings have had only one test against measurement (Sakano et al., arXiv:1205.3005)."}, "notes": ["The bands, and so the gap, were made self-consistent with spin–orbit coupling, with no atom moved.", "The crystal has an inversion, which with time reversal keeps every level twofold, so no band's spins are split.", "Coordinates of k are in the reciprocal axes of the conventional cell.", "The remaining notes are on the crystal's structure and ground state.", "r²SCAN puts Cu's and Ag's filled d levels too high, so such a compound's gap is typically 0.6 to 1.1 eV too narrow, and can close."], "values": {"r²SCAN_gap_without_the_coupling_eV": 0.57, "r²SCAN_gap_with_the_coupling_eV": 0.48, "valence_top_at": "Γ", "conduction_bottom_at": "zone-boundary point k = (0, 1, 0)", "valence_spin_splitting_meV": 0, "valence_spin_splitting_coefficient_α_eV_Å": 0, "conduction_spin_splitting_meV": 0, "conduction_spin_splitting_coefficient_α_eV_Å": 0}, "structure": {"cell": {"a": 3.955, "b": 13.538, "c": 10.691}, "sites": [["Ca", "4c", 0, 0.2161, 0.25], ["Cu", "4c", 0, 0.5243, 0.25], ["Sc", "4a", 0, 0, 0], ["Te", "4c", 0, 0.9018, 0.25], ["Se", "8f", 0, 0.3707, 0.5678]], "relaxed_in": "r²SCAN", "starting_structure": "a calculated one from the Open Quantum Materials Database"}, "ground_state": {"method": "r²SCAN", "program": "dft", "energy_above_hull_meV_per_atom": 61, "magnetic_order": "none"}, "notes_on_the_results": {"notes": ["Without the coupling, neither edge is a threefold level that lies clear of the other bands, so no split-off energy is given."]}, "run_times": {"this_property": ["r²SCAN+SOC single point with band energies (12 atoms, 81 k-points, with a search for the band edges over many further k-points): 19 s on 16 vCPUs (AMD EPYC)."]}}